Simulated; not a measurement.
{"formula": "C8H12Cl4FeN6", "space_group": "P-1", "property": "band gap", "method": {"name": "HSE06, without phonons or spin–orbit coupling", "program": "dft", "known_error": "In our tests on 44 magnetic insulators of 3d metals, HSE06 missed the measured gap, mostly an edge of absorption, by 0.7 eV on average, and was usually too wide."}, "notes": ["Whether the gap is direct is judged in the zone of the magnetic cell, which is twice as large as the crystal's primitive cell and folds its bands.", "The remaining notes are on the crystal's structure and ground state.", "r²SCAN+rVV10 can choose the wrong magnetic order, or give one to a crystal that really has none."], "structure": {"cell": {"a": 7.131, "b": 7.208, "c": 7.864, "alpha": 114.82, "beta": 110.24, "gamma": 97.71}, "sites": [["Fe", "1a", 0, 0, 0], ["C", "2i", 0.2445, 0.3067, 0.4749], ["C", "2i", 0.3789, 0.7676, 0.4704], ["C", "2i", 0.41, 0.4077, 0.67], ["C", "2i", 0.4465, 0.1366, 0.3291], ["N", "2i", 0.1995, 0.8096, 0.4443], ["N", "2i", 0.2637, 0.1701, 0.3034], ["N", "2i", 0.4043, 0.6308, 0.3049], ["H", "2i", 0.0762, 0.7461, 0.3004], ["H", "2i", 0.0948, 0.3348, 0.4495], ["H", "2i", 0.1885, 0.9172, 0.5731], ["H", "2i", 0.2812, 0.5557, 0.1575], ["H", "2i", 0.403, 0.5214, 0.8093], ["H", "2i", 0.4621, 0.0298, 0.1922], ["Cl", "2i", 0.1193, 0.6869, 0.9153], ["Cl", "2i", 0.2176, 0.1506, 0.8728]], "relaxed_in": "r²SCAN+rVV10", "starting_structure": "a measured one from the Crystallography Open Database"}, "values": {"band_gap_eV": 1.76, "gap_type": "indirect", "least_direct_gap_eV": 1.8}, "ground_state": {"method": "r²SCAN+rVV10", "program": "dft", "energy_above_hull_meV_per_atom": 159, "band_gap_eV": 0.69, "magnetic_order": "antiferromagnetic"}, "run_times": {"this_property": ["HSE06 single point with band energies (62 atoms, 12 k-points, bands at 8 k-points, spin-polarised): 60 s on 32 vCPUs (AMD EPYC)."]}}